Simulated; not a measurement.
{"fragment": "CH2CHC", "formula": "C3H3", "face": "Ru(0001)", "about": "Part of a network of reactions for the thermal atomic layer deposition of Ru on itself. The slab was cut from the crystal at rev-vdW-DF2's lattice (a = 2.711, c = 4.276 Å), and is 6.4 Å thick, with its lowest 50% of atoms held. In rev-vdW-DF2's tests of this slab with Cl, CO and an adatom, a finer k-mesh than the energies' moved an energy of adsorption by up to 0.01 eV (0.5%), a wider cell (where the site was the same) by 0.01 eV (0.6%), and more held layers by 0.07 eV (3.3%), where the percentages are of those energies' mean size.", "method": "Plane-wave PAW DFT. rev-vdW-DF2 made the structures and vibrations, from starts that learned potentials proposed, and r²SCAN+rVV10, optB88-vdW and RPBE are single points on those structures. optB88-vdW is close kin to rev-vdW-DF2, so their agreement shows little, and RPBE has no dispersion, so it binds large fragments too weakly. A star marks what is adsorbed. Each fragment is alone in its cell on a clean face, where a film that grows is crowded and rough. Energies are electronic, with no zero-point energy unless they say so. The slab is Ru64, with its lowest 32 atoms held, in a cell of 1.02 nm² by 25 Å, with a dipole correction. Its k-mesh is 2×2 shifted for structures and 3×3 shifted for energies, which are extrapolated from a Gaussian smearing of 0.2 eV. Each energy had a search for lower electronic states. rev-vdW-DF2's also tested for a magnet, and the other methods have spin only where it found one. Free molecules and solids were relaxed in rev-vdW-DF2 too, in cells and meshes of their own, and each method has one cutoff for them and the slab. Atoms count as bonded within 1.22 times the sum of their covalent radii plus 0.1 Å, and hollows of different stacking aren't told apart. Wavenumbers are with the slab held still, so by the reduced mass the stretch of a bond to one of its atoms is too low, by up to about half where that atom is much the lighter.", "search": "The learned potential PET-MAD relaxed 48 starts, which were made by docking it at random sites. It then tried 32 changes to the lowest. Another learned potential relaxed 96 more starts. DFT relaxed 4 of the proposed structures.", "known_errors": ["Against 9 binding energies of H, O and small molecules on Ru, Rh and Ir, derived from measurements, the mean absolute error was 0.33 eV (29% of the mean size) in rev-vdW-DF2, 0.49 (43%) in r²SCAN+rVV10, 0.33 (29%) in optB88-vdW and 0.29 (25%) in RPBE. In rev-vdW-DF2, all of them were too strong. RPBE's error is mostly that of NH₃ and two alkanes, which it binds too weakly or not at all. In rev-vdW-DF2, 7 differences between them of over 0.2 eV (0.61 on average) were 25% off, and 100% had the right sign. So rev-vdW-DF2 missed our pass mark (0.2 eV and 25%, with differences under 50% off and 85% right in sign). Trends between faces are barely tested. No measured case had a halogen, a precursor or a large ligand, or was on Mo or a compound.", "A random 75 early fragments were searched again, about three times as hard and from another seed. In rev-vdW-DF2 that found a state over 0.1 eV lower (3% of a mean formation energy) in 6 of them, by at most 0.8 eV. The larger ones among them had had about 50 to 65 starts on PET-MAD, where later ones have 112."], "formation_energy_eV": {"reaction": "3 CH4(g) → CH2CHC* + 4.5 H2(g)", "rev-vdW-DF2": 2.17, "r²SCAN+rVV10": 2.35, "optB88-vdW": 2.32, "RPBE": 3.39, "range": "1.22 eV, 48% of their mean size (0.18 eV without RPBE)", "signs": "agree"}, "in_rev-vdW-DF2": {"bonded": "C to 3 Ru; C to 1 Ru; C to 2 Ru", "bonds_to_the_slab_Å": {"C1–Ru(s)": [2.0, 2.0, 2.12], "C2–Ru(s)": [2.16], "C4–Ru(s)": [2.25, 2.47]}, "own_bonds_Å": {"C1–C2": 1.43, "C2–H3": 1.09, "C2–C4": 1.45, "C4–H5": 1.1, "C4–H6": 1.14}, "bader_charge_e": -0.64, "bader_charges_e": {"C1": -0.5, "C2": -0.07, "H3": 0.07, "C4": -0.21, "H5": 0.05, "H6": 0.02}, "work_function_eV": {"clean": 5.3, "with_it": 4.82}, "d_band_centre_of_the_bonded_atoms_when_clean_eV": -1.46, "largest_move_of_a_slab_atom_Å": 0.13, "wavenumbers_cm-1": "148 216 323 350 469 480 587 725 813 969 1014 1089 1151 1289 1338 2550 3023 3047", "poses_and_their_eV_above_it_on_the_structures_mesh": [["C to 3 Ru; C to 1 Ru; C to 2 Ru", 0.0], ["C to 3 Ru; C to 1 Ru (×2)", 0.23], ["C to 3 Ru; C to 1 Ru; C to 2 Ru", 0.3], ["C to 3 Ru", 0.55]], "structure_Å": "C1 0.00 0.00 1.27; C2 -0.08 1.12 2.15; H3 0.73 1.37 2.85; C4 -1.20 2.01 1.96; H5 -1.20 2.95 2.53; H6 -2.22 1.51 2.00; Ru(s) -1.42 -0.73 0.05; Ru(s) 1.45 -0.70 0.08; Ru(s) 0.02 1.77 0.09; Ru(s) -2.71 1.72 0.03"}, "run_times": ["a search for a fragment's poses with the learned potential PET-MAD (70 atoms): 176 s on 16 vCPUs (AMD EPYC).", "relaxations with a learned potential, and not DFT (70 atoms): 15 s on one shared H100.", "rev-vdW-DF2 relaxation of a slab, 5 runs (64 to 70 atoms): 29 to 184 s each on 16 vCPUs (AMD EPYC).", "rev-vdW-DF2 single point on a slab, with a search for lower electronic states, 3 runs (64 to 70 atoms): 18 to 330 s each on 16 vCPUs (AMD EPYC).", "r²SCAN+rVV10 single point on a slab, with a search for lower electronic states, 2 runs (64 to 70 atoms): 115 to 131 s each on 16 vCPUs (AMD EPYC).", "optB88-vdW single point on a slab, with a search for lower electronic states, 2 runs (64 to 70 atoms): 35 to 62 s each on 16 vCPUs (AMD EPYC).", "RPBE single point on a slab, with a search for lower electronic states, 2 runs (64 to 70 atoms): 31 to 48 s each on 16 vCPUs (AMD EPYC).", "rev-vdW-DF2 force constants of an adsorbate by finite differences in the DFT code (70 atoms): 578 s on 16 vCPUs (AMD EPYC)."]}